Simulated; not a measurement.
{"formula": "Sc3Pt2Zn", "space_group": "P-3m1", "property": "orbital make-up of the electronic states", "method": {"name": "r²SCAN, with Löwdin's projections of the states", "program": "our DFT code", "known_error": "In our tests on 61 crystals, our DFT code and VASP agreed within 0.05 eV on a centre and 1 point on a share nine times in ten, but another choice of orbitals often changes a share by 10 to 60% of itself, and typically moves a centre by 0.1 eV, or by 0.3 for an early metal's d and 0.7 for a metal's p."}, "notes": ["Our DFT code projects the states on free atoms' orbitals, made orthogonal by Löwdin's method, and our own script averages over energy, so counts and shares are approximate.", "A shell's centre is the mean energy of the middle 80% of its filled states, over all its element's atoms, and its marks are the means around their 10% and 90% points. Its count includes its share of the bonds, so a formally empty shell has one too.", "In our tests against measurement (in arXiv:1505.05245 and arXiv:2007.11150), r²SCAN put the d states of Zn and Cd 1.6 to 3.2 eV too high.", "Energies are from the Fermi level, and states are counted down to −12 eV, or −17 for Sc 3d and Zn 3d. A shell may have gaps between its marks, so its centre is a mean and needn't be a level. Weight in a distant band can pull a mark far out, and the centre too.", "Densities of states are of both spins, and are converged to about 5%, except beside narrow peaks and in dips. Those at the Fermi level are averaged over about 0.1 eV, so beside a steep edge they take in its tail.", "The rest of the states lies in shells that aren't named, such as most elements' outer s, or in no orbital, as between the atoms. Most metals' empty p shells aren't projected on, so their neighbours' counts and shares take in part of that weight.", "The d shell of Sc is wide enough to take in part of the neighbours' states, so its weight in the filled states and at the Fermi level can be too high.", "These states are calculated without spin–orbit coupling, which would split Pt 5d."], "caution": "The crystal's structure or ground state is in some doubt; see the notes after the results.", "structure": {"cell": {"a": 4.65, "c": 5.753}, "sites": [["Sc", "1a", 0, 0, 0], ["Sc", "2d", "1/3", "2/3", 0.3206], ["Pt", "2d", "1/3", "2/3", 0.7968], ["Zn", "1b", 0, 0, 0.5]], "relaxed_in": "r²SCAN", "starting_structure": "a guess, made by putting other elements into another crystal's structure, and relaxing or resizing it with learned potentials"}, "values": {"filled_shells": {"Sc 3d": {"electrons_per_atom": 1.9, "centre_eV": -2.47, "lower_mark_eV": -4.9, "upper_mark_eV": -0.3}, "Pt 5d": {"electrons_per_atom": 9.0, "centre_eV": -3.77, "lower_mark_eV": -4.6, "upper_mark_eV": -2.7}, "Zn 3d": {"electrons_per_atom": 9.9, "centre_eV": -7.46, "lower_mark_eV": -7.5, "upper_mark_eV": -7.4}}, "states_at_the_fermi_level_per_eV_per_atom": 0.57, "mean_states_per_eV_per_atom_in_ranges_from_the_fermi_level": {"−1.5 to 0 eV": 0.51, "−0.3 to 0 eV": 0.63, "0 to 0.3 eV": 0.56, "0 to 1.5 eV": 0.83}, "shares_at_the_fermi_level_percent": {"Sc 3d": 56, "Pt 5d": 13, "the rest": 30}, "states_at_the_fermi_level_per_eV_per_atom_of_its_element": {"Sc 3d": 0.64, "Pt 5d": 0.22, "Zn 3d": 0.009}}, "ground_state": {"method": "r²SCAN", "program": "our DFT code", "energy_above_hull_meV_per_atom": 0, "magnetic_order": "none"}, "notes_on_the_results": {"notes": ["Within 1.5 eV of the Fermi level the density of states, per eV and atom and averaged over about 0.1 eV, is highest (1.33) at the upper end of that range. Within 1.5 eV of the Fermi level it is lowest (0.19) at the lower end of that range.", "The remaining notes are on the crystal's structure and ground state.", "Learned potentials relaxed some other structures of this formula and put them higher, and DFT didn't calculate them, so one may still be lower."]}, "run_times": {"this_property": ["Our DFT code, r²SCAN single point with density of states (6 atoms, 486 k-points, 3,072-point k-mesh for the density of states): 14 s on 16 vCPUs (AMD EPYC)."]}}